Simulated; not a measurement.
{"formula": "K5CuAs2", "space_group": "R-3m", "property": "spin–orbit splittings at the band edges", "method": {"name": "r²SCAN with spin–orbit coupling", "program": "dft", "known_error": "In our tests on 11 semiconductors with no atom heavier than tellurium, r²SCAN's split-off energies were typically 5% under the measured ones (in Carrier and Wei, arXiv:cond-mat/0403409), while its gaps are usually too narrow, and its spin splittings have had only one test against measurement (Sakano et al., arXiv:1205.3005)."}, "notes": ["The bands, and so the gap, were made self-consistent with spin–orbit coupling, with no atom moved.", "The crystal has an inversion, which with time reversal keeps every level twofold, so no band's spins are split.", "Coordinates of k are in the reciprocal axes of the conventional cell.", "The remaining notes are on the crystal's structure and ground state.", "The gap in r²SCAN+rVV10 is typically 20 to 30% too narrow, by our tests."], "values": {"r²SCAN_gap_without_the_coupling_eV": 1.23, "r²SCAN_gap_with_the_coupling_eV": 1.16, "valence_top_at": "zone-boundary point k = (0, 0, 1.5)", "conduction_bottom_at": "Γ", "valence_spin_splitting_meV": 0, "valence_spin_splitting_coefficient_α_eV_Å": 0, "conduction_spin_splitting_meV": 0, "conduction_spin_splitting_coefficient_α_eV_Å": 0}, "structure": {"cell": {"a": 5.641, "c": 26.209}, "sites": [["K", "3a", 0, 0, 0], ["K", "6c", 0, 0, 0.1359], ["K", "6c", 0, 0, 0.2831], ["Cu", "3b", 0, 0, 0.5], ["As", "6c", 0, 0, 0.4122]], "relaxed_in": "r²SCAN+rVV10", "starting_structure": "a calculated one from the Alexandria database"}, "ground_state": {"method": "r²SCAN+rVV10", "program": "dft", "energy_above_hull_meV_per_atom": 0, "magnetic_order": "none"}, "notes_on_the_results": {"notes": ["Without the coupling, neither edge is a threefold level that lies clear of the other bands, so no split-off energy is given."]}, "run_times": {"this_property": ["r²SCAN single point, 2 runs (8 atoms): 6 s (49 k-points) and 10 s (196 k-points) on 4 vCPUs (Intel Xeon).", "r²SCAN single point with band energies, 2 runs (8 atoms, 49 k-points): 7 s (bands at 6 k-points) and 10 s (bands at 36 k-points) on 4 vCPUs (Intel Xeon).", "r²SCAN+SOC single point with band energies (8 atoms, 49 k-points, with a search for the band edges over many further k-points): 14 s on 16 vCPUs (Intel Xeon).", "Together these used 5.9 vCPU-minutes."]}}